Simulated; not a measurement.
{"formula": "FeF3", "space_group": "Pm-3m", "property": "magnetic ordering temperature, exchange couplings and magnons", "method": {"name": "r²SCAN+U (U = 2.5 eV on Fe) fit to collinear orders' energies, with a classical Monte Carlo", "program": "The DFT code and UppASD 6.0.2", "known_error": "On oxides and fluorides with a U it was mostly too low, and came within a quarter of the measured ordering temperature for 7 of 9 in our first test but only 1 of 11 in a second, where it gave 0.1 to 2 times the measured one, and it was far too high for a ferromagnetic iodide."}, "notes": ["The couplings are from the energies of collinear orders, with the relaxed crystal held. 13 runs were made, in cells of up to 24 atoms. The k-meshes have 32 to 72 points.", "The magnons are from linear spin-wave theory without anisotropy.", "The Curie–Weiss temperature is much rougher than an ordering temperature, and can have the wrong sign where couplings compete.", "A coupling's neighbours are the number of such pairs that an atom of its first site has, on average.", "With the same couplings, quantum spins S would have mean-field and Curie–Weiss temperatures (S + 1)/S times as large as these classical ones.", "With a U the couplings and magnons may still be too strong. Classical spins order too low, which can hide that in the temperature.", "The remaining notes are on the crystal's structure and ground state.", "In our tests on five chlorides and bromides, the gap in r²SCAN with a U was up to 1.5 eV too narrow. We have tested no fluoride, whose gap may be several eV too narrow.", "r²SCAN+U can choose the wrong magnetic order, or give one to a crystal that really has none."], "values": {"neel_temperature_K": 459, "mean_field_temperature_K": 656, "curie_weiss_temperature_K": -719, "model_keeps_the_order": true, "magnon_bandwidth_meV": 68, "fastest_magnon_speed_km_per_s": 23, "mean_spins_with_what_they_induce_μB": {"Fe": 5.0}, "chief_couplings": [{"pair": "Fe–Fe", "distance_Å": 3.85, "neighbours": 6, "spins": "opposed", "J_meV": -29.6}, {"pair": "Fe–Fe", "distance_Å": 5.45, "neighbours": 12, "spins": "parallel", "J_meV": -0.43}, {"pair": "Fe–Fe", "distance_Å": 7.71, "neighbours": 6, "spins": "parallel", "J_meV": -0.5}]}, "measured": ["Measured on FeF3 (rhombohedral, R-3c): Curie-Weiss temperature -600 K (approximate).", "Measured on FeF3 (rhombohedral, R-3c): Curie-Weiss temperature -610 K (single crystal).", "Measured on FeF3 (R-3c): Néel temperature 365 K (weak ferromagnet).", "Measured on FeF3 (rhombohedral, R-3c): Néel temperature 362.4 K (Mossbauer).", "Measured on FeF3 (R-3c): Néel temperature 364 K (onset of antiferromagnetism with weak ferromagnetism)."], "structure": {"cell": {"a": 3.855}, "sites": [["Fe", "1a", 0, 0, 0], ["F", "3d", 0.5, 0, 0]], "relaxed_in": "r²SCAN+U (U = 2.5 eV on Fe)", "starting_structure": "a calculated one from the Materials Project"}, "ground_state": {"method": "r²SCAN+U", "program": "dft", "energy_above_hull_meV_per_atom": 9, "magnetic_order": "antiferromagnetic"}, "notes_on_the_results": {"notes": ["They are fitted to E = −Σ J e·e over pairs of unit vectors, so a positive J favours parallel spins. There are 6 couplings, out to 7.7 Å, which take in those of longer bonds. Of the couplings, 2 are too small to tell from none, and taken as none. The fit misses the energies by 0.09 meV per spin, where those energies span 180 meV per spin.", "All of one atom's couplings add up to: Fe +170 meV. In such a sum each counts as positive where it favours this order. In the model, parallel spins lie 178 meV per spin above this order, with the structure held.", "In the model this order is stable against every small turn, so no spiral, canting or other order lies lower.", "The remaining notes are on the crystal's structure and ground state.", "The crystal's relaxation began in space group P321 with 12 atoms in the primitive cell, and ended within 0.03 Å of the higher symmetry of space group Pm-3m.", "The crystal lies 9 meV per atom above another structure of this formula, a measured one (COD 1000476) in space group R-3c."]}, "run_times": {"this_property": ["r²SCAN+U single point, 6 runs (spin-polarised): from 13 s (12 atoms, 72 k-points) to 22 s (24 atoms, 36 k-points) on 4 vCPUs (AMD EPYC), summing to 1.7 min.", "r²SCAN+U single point, 7 runs (24 atoms, spin-polarised): from 10 s to 15 s (both of those: 32 k-points) on 16 vCPUs (AMD EPYC), summing to 89 s.", "UppASD, classical Heisenberg Monte Carlo temperature scan with the model's ground state and spin waves (6 spins and 72 couplings per cell, supercells of some thousands of spins): 22 s on 16 vCPUs (AMD EPYC).", "Together these used 36 vCPU-minutes."]}}